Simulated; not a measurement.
{"formula": "Dy2Pd2Cd", "space_group": "P4/mbm", "property": "orbital make-up of the electronic states", "method": {"name": "r²SCAN, with Löwdin's projections of the states", "program": "our DFT code", "known_error": "In our tests on 61 crystals, our DFT code and VASP agreed within 0.05 eV on a centre and 1 point on a share nine times in ten, but another choice of orbitals often changes a share by 10 to 60% of itself, and typically moves a centre by 0.1 eV, or by 0.3 for an early metal's d and 0.7 for a metal's p."}, "notes": ["Our DFT code projects the states on free atoms' orbitals, made orthogonal by Löwdin's method, and our own script averages over energy, so counts and shares are approximate.", "A shell's centre is the mean energy of the middle 80% of its filled states, over all its element's atoms, and its marks are the means around their 10% and 90% points. Its count includes its share of the bonds, so a formally empty shell has one too.", "In our tests against measurement (in arXiv:1505.05245 and arXiv:2007.11150), r²SCAN put the d states of Zn and Cd 1.6 to 3.2 eV too high.", "Energies are from the Fermi level, and states are counted down to −12 eV, or −17 for Dy 5d and Cd 4d. A shell may have gaps between its marks, so its centre is a mean and needn't be a level. Weight in a distant band can pull a mark far out, and the centre too.", "Densities of states are of both spins, and are converged to about 5%, except beside narrow peaks and in dips. Those at the Fermi level are averaged over about 0.1 eV, so beside a steep edge they take in its tail.", "The rest of the states lies in shells that aren't named, such as most elements' outer s, or in no orbital, as between the atoms. Most metals' empty p shells aren't projected on, so their neighbours' counts and shares take in part of that weight.", "The d shell of Dy is wide enough to take in part of the neighbours' states, so its weight in the filled states and at the Fermi level can be too high.", "The remaining notes are on the crystal's structure and ground state.", "Dy is calculated as trivalent, with its 4f electrons held in the core, so their moment and levels are left out. Its PAW file is pslibrary's, regenerated with an added f projector that was set by agreement with VASP."], "structure": {"cell": {"a": 7.652, "c": 3.695}, "sites": [["Dy", "4g", 0.1724, 0.6724, 0], ["Pd", "4h", 0.3711, 0.8711, 0.5], ["Cd", "2b", 0, 0, 0.5]], "relaxed_in": "r²SCAN", "starting_structure": "a calculated one from the Materials Project"}, "values": {"filled_shells": {"Dy 5d": {"electrons_per_atom": 2.1, "centre_eV": -2.39, "lower_mark_eV": -4.6, "upper_mark_eV": -0.2}, "Pd 4d": {"electrons_per_atom": 9.3, "centre_eV": -3.49, "lower_mark_eV": -4.4, "upper_mark_eV": -2.5}, "Cd 4d": {"electrons_per_atom": 9.9, "centre_eV": -8.9, "lower_mark_eV": -9.0, "upper_mark_eV": -8.8}}, "states_at_the_fermi_level_per_eV_per_atom": 0.66, "mean_states_per_eV_per_atom_in_ranges_from_the_fermi_level": {"−1.5 to 0 eV": 0.46, "−0.3 to 0 eV": 0.57, "0 to 0.3 eV": 0.67, "0 to 1.5 eV": 0.61}, "shares_at_the_fermi_level_percent": {"Dy 5d": 65, "Pd 4d": 7, "the rest": 28}, "states_at_the_fermi_level_per_eV_per_atom_of_its_element": {"Dy 5d": 1.07, "Pd 4d": 0.12, "Cd 4d": 0.009}}, "ground_state": {"method": "r²SCAN", "program": "our DFT code", "energy_above_hull_meV_per_atom": 0, "magnetic_order_without_4f_moments": "none"}, "notes_on_the_results": {"notes": ["Within 1.5 eV of the Fermi level the density of states, per eV and atom and averaged over about 0.1 eV, is highest (0.88) at +0.70 eV. It stays above half of that from −0.33 to +1.13 eV. Within 1.5 eV of the Fermi level it is lowest (0.36) at −1.05 eV."]}, "run_times": {"this_property": ["Our DFT code, r²SCAN single point with density of states (10 atoms, 250 k-points, 1,458-point k-mesh for the density of states): 23 s on 16 vCPUs (AMD EPYC)."]}}